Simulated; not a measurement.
{"formula": "KAuSe", "space_group": "Cmcm", "property": "point defect", "of": {"defect": "interstitial H"}, "method": {"name": "DD-RSH-CAM supercell at one k-point, with the atoms held where r²SCAN+rVV10 left them after a search in PBEsol, and corrected for its size", "program": "VASP 6.6.1, with our DFT code for the band gap and the permittivities, and pydefect 0.10.1 for the correction", "known_error": "Hydrogen's levels were 0.13 eV from measured ones on average in eight semiconductors."}, "notes": ["Charges from +1 to −1 were calculated, in a supercell of 48 atoms whose images lie 12.3 Å apart. There, at one mean-value k-point, away from Γ, VASP relaxed eleven defect structures with PBEsol, and then, with r²SCAN+rVV10, the best at each charge that the defect held. A relaxation stops, often at its first step in the second functional, once it is predicted to gain under 4 meV more in the first or 8 meV in the second, and that gain is counted. One that runs out of steps may have up to 50 meV left. The size correction (after Kumagai and Oba) uses a static permittivity of 5.5 to 10.7 by axis.", "Only its likeliest places were calculated, so a lower one may have been missed. Only the nearest neighbours are listed, so longer bonds may be left out.", "The remaining notes are on the crystal's structure and ground state.", "The gap in r²SCAN+rVV10 is typically 20 to 30% too narrow, by our tests.", "With spin–orbit coupling a gap in r²SCAN+rVV10 is usually too narrow, so it needn't be nearer the real one than the gap without."], "caution": "Some of these results are doubtful; see the notes after them.", "structure": {"cell": {"a": 6.413, "b": 8.099, "c": 6.593}, "sites": [["K", "4c", 0, 0.3641, 0.25], ["Au", "4a", 0, 0, 0], ["Se", "4c", 0, 0.7785, 0.25]], "relaxed_in": "r²SCAN+rVV10", "starting_structure": "a measured one from the Crystallography Open Database"}, "values": {"host_band_gap_eV": 3.5, "stable_charges": [1, -1], "transition_levels": [{"charges": "+1/-1", "above_valence_band_eV": 1.85, "below_conduction_band_eV": 1.65}]}, "ground_state": {"method": "r²SCAN+rVV10", "program": "our DFT code", "energy_above_hull_meV_per_atom": 0, "magnetic_order": "none"}, "notes_on_the_results": {"notes": ["VASP then ran DD-RSH-CAM on four of the defect's structures and on the perfect cell, with the atoms held. Those are the states that were stable in r²SCAN or might become so, and the hybrid hasn't tested any other charge. The valence-band top is the perfect cell's highest level, moved by r²SCAN's step from its k-point to the true top, and the gap of 3.5 eV is DD-RSH-CAM's by our DFT code. These values leave out spin–orbit coupling, which narrows the ground state's gap by 0.12 eV. DD-RSH-CAM's share of exact exchange falls from 100% at short range to 21% at long range, which is the inverse of the crystal's electronic permittivity, and is half way between at 0.4 Å. Where a band edge is made of d levels whose shell isn't full, DD-RSH-CAM's gap can be far too wide: by 1 to 3 eV in the monoxides from MnO to NiO (Liu et al., 2020, J. Phys.: Condens. Matter 32, 015502). In our tests it is 0.7 eV too wide in TiO₂, whose shell is empty, and in LiCoO₂, whose cobalt has no moment, it is 6.5 eV where HSE06 gives 4.2.", "As the Fermi level rises through the gap, the defect's charge goes from +1 to −1. (+1/−1) lies 1.85 eV above the valence-band top and 1.65 eV below the conduction-band bottom. It takes more than one electron at once (negative U), and there the charge 0 lies 0.12 eV higher.", "Counting from the valence-band top, the study from r²SCAN+rVV10's energies, in HSE06's gap of 2.7 eV, has (+1/0) unsettled at 1.03 eV; (0/−1) at 1.38 eV. That puts (0/−1) 1.36 eV below HSE06's conduction-band bottom. That study's energy at a charge of 0 isn't plain r²SCAN's, whose self-interaction tends to spread a carrier. The trapped hole's energy is taken from its orbital, as calculated in the same structure without that carrier.", "At a charge of +1, it has 1 Se at 1.57 Å. At a charge of −1, it has 1 Au at 1.61 Å and 1 K at 2.40 Å, and one Au atom has moved 1.3 Å off its site.", "With self-interaction taken out, the study in r²SCAN traps a hole 1.38 eV from the valence-band top, at a charge of 0. Methods can differ by half an eV or more on such a carrier, even on one structure.", "At a charge of −1 at least one starting structure didn't settle, or rearranged the whole cell, and is left out."]}, "run_times": {"this_property": ["Our DFT code, r²SCAN DFPT permittivity and Born charges with their ground state (6 atoms, 108 k-points, further k-points of its own for the field's response): 12 s on 16 vCPUs (AMD EPYC).", "Our DFT code, RPA@r²SCAN dielectric matrix at one q-point with its ground state (6 atoms, 4 k-points, 714 empty bands, 150 eV screening cutoff): 13 s on 16 vCPUs (AMD EPYC).", "Our DFT code, DD-RSH-CAM single point (6 atoms, 64 k-points): 36 s on 16 vCPUs (AMD EPYC).", "Our DFT code, DD-RSH-CAM's screened stand-in single point with band energies (6 atoms, 64 k-points, bands at 3 k-points): 65 s on 16 vCPUs (AMD EPYC).", "Our DFT code, r²SCAN single point, 2 runs (6 atoms): 7 s (60 k-points) and 9 s (216 k-points) on 4 vCPUs (AMD EPYC).", "Our DFT code, r²SCAN single point with band energies, 3 runs (6 atoms, 60 k-points): from 7 s (bands at 16 k-points) to 11 s (bands at 76 k-points) on 4 vCPUs (AMD EPYC), summing to 26 s.", "Our DFT code, HSE06 single point with band energies (6 atoms, 64 k-points, bands at 3 k-points): 45 s on 16 vCPUs (AMD EPYC).", "Our DFT code, r²SCAN single point with band energies (6 atoms, 180 k-points, bands at 4 k-points): 11 s on 4 vCPUs (AMD EPYC).", "Our DFT code, r²SCAN DFPT Γ-point phonons, permittivity and Born charges with their ground state (6 atoms, 108 k-points, further k-points of its own for the field's response): 31 s on 16 vCPUs (AMD EPYC).", "pydefect, finite-size charge corrections, 17 runs: 2 to 4 s each on 4 vCPUs, summing to 45 s.", "Its runs, timed or not, include those on the perfect crystal, and the semilocal search for the defect's structures."]}}